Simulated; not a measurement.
{"formula": "Na2C2O4N8·3H2O", "space_group": "C2", "property": "lattice thermal conductivity", "of": {"temperature_K": 600}, "method": {"name": "the phonons' Boltzmann equation with three-phonon, four-phonon and isotope scattering, and wave-like tunnelling between branches, on forces from r²SCAN", "program": "The DFT code, phono3py 4.13 and FourPhonon 1.3, with our own scripts for the force constants", "known_error": "In our tests near 300 K, some in PBEsol, crystals that were too anharmonic for this method or had imaginary modes came out at 0.3 to 4 times the measured value."}, "notes": ["An element's sites are numbered in the order in which the structure lists them.", "Wavevectors q are in the reciprocal axes of the conventional cell. After ≡ comes the shortest equivalent one.", "The remaining notes are on the crystal's structure and ground state.", "The gap in r²SCAN is typically 20 to 30% too narrow, by our tests."], "caution": "Some of these results are doubtful; see the notes after them.", "values": {"conductivity_W_per_m_K": null}, "structure": {"cell": {"a": 8.803, "b": 12.433, "c": 6.102, "beta": 129.2}, "sites": [["Na", "4c", 0.2286, 0, 0.5855], ["C", "4c", 0.1064, 0.2753, 0.4206], ["O", "2a", 0, 0.5868, 0], ["O", "4c", 0.0937, 0.9613, 0.8202], ["O", "4c", 0.1599, 0.7394, 0.8611], ["O", "4c", 0.2474, 0.1152, 0.2826], ["N", "4c", 0.0524, 0.3721, 0.4602], ["N", "4c", 0.0564, 0.1808, 0.4633], ["N", "4c", 0.2097, 0.2928, 0.3265], ["N", "4c", 0.2353, 0.7123, 0.7481], ["H", "4c", 0.0571, 0.6347, 0.9425], ["H", "4c", 0.1342, 0.8866, 0.8726], ["H", "4c", 0.1565, 1.0028, 0.9919]], "relaxed_in": "r²SCAN", "starting_structure": "a measured one from the Crystallography Open Database"}, "ground_state": {"method": "r²SCAN", "program": "dft", "energy_above_hull_meV_per_atom": 477, "magnetic_order": "none"}, "notes_on_the_results": {"notes": ["The conductivity isn't settled, since the calculation gives its phonons a mean width of 53.8% of their frequencies, counting none as over 100%, which is too wide for the method, whose limit is 8%. That width may be the method's error, since the crystal has stiff bonds, with phonons up to 3710 cm⁻¹, and where such bonds swing, as in a molecular ion, this method can overstate four-phonon scattering. Without four-phonon scattering, whose calculated rates are unsure once they are so high, the mean width would be 7.8%. The fitted force constants give no imaginary phonon.", "The solution itself came to 2.02 W/(m K), as a mean over directions. That and the figures below may be far off, and count as no values. In our tests, crystals that were too anharmonic mostly came out at 0.4 to 0.9 times their measured conductivities, but CuI at 4 times. The force constants were fitted to the forces in 142 randomly displaced supercells, with Born charges found by perturbation theory with r²SCAN.", "By direction, the solution came to 2.14 W/(m K) along a, 2.60 along b and 2.41 along c, and its principal values are 0.84, 2.60 and 2.61. The lowest lies 20° from the normal to b and c.", "The heat capacity is 2.95 MJ/(m³ K). In displacements as large as classical thermal motion's, the cubic forces are 20% of the harmonic ones. The strongest bonds set that figure, which says little of a loosely held atom. Over all the modes, most of which carry little heat, the phonons' widths are on average 53.8% of their frequencies, and would be 7.8% without four-phonon scattering. Four-phonon collisions make 64% of the scattering of those that carry the heat.", "Half of the heat is carried by phonons below 37 cm⁻¹, and nine tenths below 267, in a spectrum that reaches 3710 and whose widest gap runs from 1681 to 3498. Half is carried by free paths of over 1.2 nm, in modes that hold 0.19% of the heat capacity. Half is carried by phonons that are faster than 2.3 km/s, and half by those that live longer than 0.48 ps. These medians follow whichever modes still carry the heat, so more scattering can raise them. Those figures are of the mean over directions. In the worst one, half of the heat is carried by modes that hold 0.13% of the heat capacity, and the carriers' velocities have a median component that way of 1.4 km/s, and their lifetimes a median of 0.48 ps. In the best, those are 0.09%, 2.2 km/s and 0.98 ps.", "By frequency, in steps of 200 cm⁻¹ from zero, the shares of the heat are 88, 4, 2, 1, 0 and 1%, with 5% above 1200. By branch, counted from the lowest at each wavevector, the first 6 carry 18, 30, 29, 1, 1 and 1%, and the other 69 together 21%.", "These are the 8 modes with the largest shares of the heat on this mesh of 270 wavevectors, each with its number of equivalent wavevectors, its frequency, speed and lifetime, and their joint share: branch 3 at q = (1/5, 0, −1/9), ×2, 37 cm⁻¹, 4.3 km/s, 1.9 ps, 11.4%; branch 2 at q = (0, 0, 1/9), ×2, 17 cm⁻¹, 2.3 km/s, 4.3 ps, 7.6%; branch 3 at q = (0, 0, 1/9), ×2, 28 cm⁻¹, 3.3 km/s, 1.7 ps, 6.2%; branch 2 at q = (0, 1/3, 0), ×2, 25 cm⁻¹, 2.6 km/s, 2.1 ps, 5.5%; branch 1 at q = (1/5, 0, 0), ×2, 18 cm⁻¹, 2.7 km/s, 2.1 ps, 4.9%; branch 3 at q = (1/5, 0, 0), ×2, 37 cm⁻¹, 3.6 km/s, 0.96 ps, 4.0%; branch 2 at q = (1/5, 0, −2/9), ×2, 29 cm⁻¹, 2.9 km/s, 0.99 ps, 2.2%; branch 1 at q = (0, 0, 1/9), ×2, 10 cm⁻¹, 2.2 km/s, 1.4 ps, 2.1%. The modes nearest Γ also stand for the longer waves that the mesh misses, so their shares, and those of the lowest frequencies, depend on the mesh. The four-phonon rates are sampled at random, so the lifetime and share of a mode that is scattered mostly that way can be far off.", "It would be 15% higher without four-phonon scattering, the same with one isotope of each element, and the same by relaxation times. Tunnelling between modes gives 97% of it, or 2.0 W/(m K), which is left out of the shares of the heat above. In grains of 100 nm, whose walls scatter every phonon, it is 2.01 W/(m K), or 100% as much. That includes 2.0 W/(m K) of tunnelling, which was calculated again with the walls' scattering added to the modes' widths. Of the heat in those grains, tunnelling aside, half is carried below 37 cm⁻¹ and nine tenths below 274, and the lowest three branches carry 75%. With tunnelling, the conductivity within such a grain is 2.14 W/(m K) along a, 2.60 along b and 2.40 along c. Tunnelling isn't calculated again for the mean values without four-phonon scattering and with one isotope of each element, but is held at 2.0 W/(m K).", "By the fitted force constants, the lowest optical mode at Γ is 68 cm⁻¹, with 71% of its kinetic energy on O (51% on O4 and 15% on O3) and 23% on N (15% on N2); and the lowest mode of the waves that double the cell, at the zone-boundary point q = (1, 0, 0) ≡ (0, 1, 0), is 26 cm⁻¹, with 53% of its kinetic energy on O (24% on O4 and 18% on O2), 27% on Na and 17% on N. Under 40 cm⁻¹ the fit can be off by tens of cm⁻¹, and can hide a weak instability. A mode can be low because its atoms are heavy, so these shares needn't show which atom is held most loosely.", "At 600 K its phonons are strongly damped. Heat then also shifts their frequencies, which is left out, and can change the value by a third or more. The widths and the four-phonon share may be too high, and the conductivity too low, since the crystal has stiff bonds, with phonons up to 3710 cm⁻¹, and where such bonds swing, as in a molecular ion, this method can overstate four-phonon scattering. Hydrogen's zero-point motion is large, and its effect on the force constants is left out. In our test, r²SCAN gave LiH 1.5 times its measured conductivity, and NaH 3 times a pressed pellet's.", "In its harmonic spectrum, by frozen waves, a mode at Γ or on the zone's boundary is too soft, beside the calculation's noise, to be sure of its frequency or that it's real."]}, "run_times": {"this_property": ["Drawing of randomly displaced supercells: 5 s on 4 vCPUs (AMD EPYC).", "r²SCAN single point, 146 runs: from 5 s (75 atoms, 9 k-points) to 26 s (125 atoms, 16 k-points) on 16 vCPUs (AMD EPYC), summing to 31 min.", "r²SCAN DFPT permittivity and Born charges with their ground state (25 atoms, 60 k-points, further k-points of its own for the field's response): 27 s on 16 vCPUs (AMD EPYC).", "phono3py and FourPhonon, phonon Boltzmann transport with three-phonon scattering and randomly sampled four-phonon processes, after a fit of force constants to given forces (25 atoms, 270 three-phonon q-points): 20 min on 16 vCPUs (Intel Xeon).", "Together these used 14 vCPU-hours."]}}